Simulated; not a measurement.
{"formula": "Sb2Se3", "space_group": "Pnma", "property": "relaxed structure and ground state", "method": {"name": "AM05", "program": "VASP 6.6.1", "in_general": "The crystal is relaxed with density functional theory in VASP, a plane-wave PAW code, using AM05, a GGA functional, with spin. DFT starts from a learned potential's guess (PET-MAD or PET-OMat) where that lies near the starting structure, and from the starting structure too where the guess goes far. A few collinear magnetic orders are tried wherever a moment survives, and the relaxation keeps the starting symmetry unless such an order lowers it. All this is at 0 K, for perfectly ordered crystals, without zero-point energy, spin–orbit coupling, a Hubbard U or long-range dispersion forces. VASP gives the energies, forces and stresses, and our own optimiser moves the atoms and the cell, with the stress corrected for the finite cutoff."}, "structure": {"cell": {"a": 12.237, "b": 3.976, "c": 11.385}, "sites": [["Sb", "4c", 0.0311, 0.25, 0.1702], ["Sb", "4c", 0.3565, 0.25, 0.9639], ["Se", "4c", 0.0495, 0.25, 0.6322], ["Se", "4c", 0.2091, 0.25, 0.3075], ["Se", "4c", 0.3711, 0.25, 0.55]], "relaxed_in": "AM05", "starting_structure": "a measured one from the Crystallography Open Database", "before_relaxation": {"space_group": "Pnma", "cell": {"a": 11.68, "b": 3.98, "c": 11.58}, "sites": [["Sb", "4c", 0.0305, 0.25, 0.172], ["Sb", "4c", 0.3522, 0.25, 0.9603], ["Se", "4c", 0.0534, 0.25, 0.6268], ["Se", "4c", 0.2132, 0.25, 0.3065], ["Se", "4c", 0.3698, 0.25, 0.5566]]}}, "values": {"volume_Å3_per_atom": 27.7, "density_g_per_cm3": 5.76, "formation_energy_eV_per_atom": -0.256, "band_gap_eV": 0.78, "least_direct_gap_eV": 0.79, "magnetic_order": "none"}, "measured": ["Measured at an unlisted temperature: a = 11.680 Å, b = 3.980 Å and c = 11.580 Å (Zeitschrift für anorganische und allgemeine Chemie 263, 280, 1953; COD 1537807). The relaxed volume is 2.9% larger. In the measured cell, the relaxed fractional coordinates put every atom within 0.08 Å of its measured place."], "notes_on_the_results": {"notes": ["Relaxed Sb₂Se₃: space group Pnma, 20 atoms in the primitive cell, 27.70 Å³ per atom, 5.76 g/cm³", "Neighbours: Sb1 has 6 Se (3 at 2.68 to 2.69 and 3 at 3.16 to 3.18 Å). Sb2 has 5 Se (1 at 2.60, 2 at 2.79 and 2 at 2.99 Å) [SbSe₅ square pyramid; 2 more Se at 3.56 Å]. Se1 has 5 Sb (1 at 2.60, 2 at 2.99 and 2 at 3.16 Å). Se2 has 3 Sb (1 at 2.68 and 2 at 2.79 Å). Se3 has 3 Sb (2 at 2.69 and 1 at 3.18 Å, the nearest two 95° apart). The shortest Sb–Sb distance is 3.98 Å.", "The strongest bonds, judged by their lengths, form chains, and the shortest contact between those is Sb–Se at 3.18 Å.", "Formation energy: −0.256 eV per atom, from rhombohedral Sb (space group R-3m) and trigonal Se (space group P3_121).", "Magnetism: no moments survive from a start with parallel spins.", "Band gap (AM05): 0.78 eV, indirect, from a point near k = (0, 0, 0.2) to a point near k = (0, 0, 0.3). At their nearest, the two edges' k-points lie 0.06 Å⁻¹ apart. The least direct gap is 0.79 eV, at a point near k = (0, 0, 0.23). Here k is in the reciprocal axes of the conventional cell."]}, "run_times": {"this_calculation": ["VASP, AM05 single point (20 atoms, 12 k-points, spin-polarised, light settings): 2.8 min on 32 vCPUs (AMD EPYC).", "The learned potential PET-OMat, finite-difference Hessian to precondition DFT's relaxation, 2 runs (20 atoms): 10 to 11 s each on 4 vCPUs (AMD EPYC).", "VASP, AM05 relaxation, 2 runs (20 atoms): 7.2 min (40 k-points, 4 steps) and 8.1 min (12 k-points, 6 steps) on 32 vCPUs (AMD EPYC).", "VASP, AM05 single point with band energies (20 atoms, 40 k-points, bands at 75 k-points): 9.5 min on 32 vCPUs (AMD EPYC).", "Together these used 15 vCPU-hours."]}}